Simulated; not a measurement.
{"formula": "CrZr6I12", "space_group": "R-3", "property": "infrared spectrum", "method": {"name": "r²SCAN+rVV10, from the harmonic vibrations at Γ and the Born charges, with the response to a field in r²SCAN", "program": "dft", "known_error": "In our tests of r²SCAN on 200 measured infrared and Raman lines of 41 crystals, half of the frequencies were within 1.6% and nine in ten within 7%, soft ones worst, but no intensity was compared with a measurement."}, "notes": ["By symmetry, the optical modes are 9Ag + 9Eg, seen in Raman spectra alone; and 9Au + 9Eu, seen in infrared spectra alone.", "Only a few kinds of bond are examined in naming a mode's motion, so it may also stretch others.", "The lines are at their harmonic, transverse frequencies. Stability away from Γ wasn't calculated. Intensities are areas, averaged over directions and for a mole of the formula as it's written. A relative one has the largest as 100, and is null where symmetry forbids the line. Brackets give the direction of the field that is absorbed. Only the main shares of the kinetic energy are given.", "The values leave out spin–orbit coupling.", "The remaining notes are on the crystal's structure and ground state.", "r²SCAN puts the magnetic metals Cr, Fe and Co too low in energy beside many of their compounds, so this crystal's energy above the hull may be too high."], "caution": "The crystal's structure or ground state is in some doubt; see the notes after the results.", "structure": {"cell": {"a": 14.855, "c": 10.134}, "sites": [["Cr", "3a", 0, 0, 0], ["Zr", "18f", 0.0434, 0.151, 0.8578], ["I", "18f", 0.0241, 0.5874, 0.6652], ["I", "18f", 0.0516, 0.1789, 0.3289]], "relaxed_in": "r²SCAN+rVV10", "starting_structure": "a calculated one from the Materials Cloud three-dimensional crystals database, as copied in the data set Massive Atomic Diversity"}, "values": {"infrared_active_lines": 18, "strongest_line_cm-1": 371, "its_intensity_km_per_mol": 1983, "total_intensity_km_per_mol": 4239, "highest_polar_longitudinal_frequency_cm-1": 388, "lines": [{"frequency_cm-1": 43, "symmetry": "Eg", "relative_intensity": null, "raman_active": true, "kinetic_energy": "I 95%"}, {"frequency_cm-1": 44, "symmetry": "Ag", "relative_intensity": null, "raman_active": true, "kinetic_energy": "I 97%"}, {"frequency_cm-1": 51, "symmetry": "Eu (⊥ c)", "relative_intensity": 0, "raman_active": false, "kinetic_energy": "I 100%"}, {"frequency_cm-1": 59, "symmetry": "Au (∥ c)", "relative_intensity": 0, "raman_active": false, "kinetic_energy": "I 89%"}, {"frequency_cm-1": 60, "symmetry": "Eg", "relative_intensity": null, "raman_active": true, "kinetic_energy": "I 89%"}, {"frequency_cm-1": 62, "symmetry": "Eu (⊥ c)", "relative_intensity": 1, "raman_active": false, "kinetic_energy": "I 87%"}, {"frequency_cm-1": 62, "symmetry": "Ag", "relative_intensity": null, "raman_active": true, "kinetic_energy": "I 77%, Zr 23%"}, {"frequency_cm-1": 69, "symmetry": "Au (∥ c)", "relative_intensity": 0, "raman_active": false, "kinetic_energy": "I 86%"}, {"frequency_cm-1": 69, "symmetry": "Eg", "relative_intensity": null, "raman_active": true, "kinetic_energy": "I 90%"}, {"frequency_cm-1": 71, "symmetry": "Ag", "relative_intensity": null, "raman_active": true, "kinetic_energy": "I 97%"}, {"frequency_cm-1": 72, "symmetry": "Eu (⊥ c)", "relative_intensity": 0, "raman_active": false, "kinetic_energy": "I 86%"}, {"frequency_cm-1": 76, "symmetry": "Au (∥ c)", "relative_intensity": 0, "raman_active": false, "kinetic_energy": "I 95%"}, {"frequency_cm-1": 81, "symmetry": "Ag", "relative_intensity": null, "raman_active": true, "kinetic_energy": "I 90%"}, {"frequency_cm-1": 82, "symmetry": "Eg", "relative_intensity": null, "raman_active": true, "kinetic_energy": "I 85%, Zr 15%"}, {"frequency_cm-1": 86, "symmetry": "Ag", "relative_intensity": null, "raman_active": true, "kinetic_energy": "I 96%"}, {"frequency_cm-1": 91, "symmetry": "Au (∥ c)", "relative_intensity": 3, "raman_active": false, "kinetic_energy": "I 91%", "motion": "stretches Zr–I"}, {"frequency_cm-1": 95, "symmetry": "Eu (⊥ c)", "relative_intensity": 6, "raman_active": false, "kinetic_energy": "I 86%"}, {"frequency_cm-1": 104, "symmetry": "Au (∥ c)", "relative_intensity": 0, "raman_active": false, "kinetic_energy": "I 94%"}, {"frequency_cm-1": 106, "symmetry": "Eg", "relative_intensity": null, "raman_active": true, "kinetic_energy": "I 98%"}, {"frequency_cm-1": 109, "symmetry": "Eu (⊥ c)", "relative_intensity": 0, "raman_active": false, "kinetic_energy": "I 90%"}, {"frequency_cm-1": 115, "symmetry": "Eg", "relative_intensity": null, "raman_active": true, "kinetic_energy": "I 94%", "motion": "stretches Zr–I"}, {"frequency_cm-1": 124, "symmetry": "Ag", "relative_intensity": null, "raman_active": true, "kinetic_energy": "I 93%", "motion": "stretches Zr–I"}, {"frequency_cm-1": 139, "symmetry": "Eu (⊥ c)", "relative_intensity": 28, "raman_active": false, "kinetic_energy": "I 49%, Zr 45%", "motion": "stretches Zr–I"}, {"frequency_cm-1": 150, "symmetry": "Au (∥ c)", "relative_intensity": 7, "raman_active": false, "kinetic_energy": "Zr 49%, I 45%", "motion": "stretches Zr–I"}, {"frequency_cm-1": 155, "symmetry": "Ag", "relative_intensity": null, "raman_active": true, "kinetic_energy": "Zr 73%, I 27%", "motion": "stretches Zr–I"}, {"frequency_cm-1": 155, "symmetry": "Eg", "relative_intensity": null, "raman_active": true, "kinetic_energy": "Zr 73%, I 27%", "motion": "stretches Zr–I"}, {"frequency_cm-1": 163, "symmetry": "Eg", "relative_intensity": null, "raman_active": true, "kinetic_energy": "Zr 95%"}, {"frequency_cm-1": 176, "symmetry": "Au (∥ c)", "relative_intensity": 0, "raman_active": false, "kinetic_energy": "Zr 83%, I 16%", "motion": "stretches Zr–I"}, {"frequency_cm-1": 181, "symmetry": "Eu (⊥ c)", "relative_intensity": 6, "raman_active": false, "kinetic_energy": "Zr 83%, I 17%", "motion": "stretches Zr–I"}, {"frequency_cm-1": 192, "symmetry": "Au (∥ c)", "relative_intensity": 10, "raman_active": false, "kinetic_energy": "Zr 87%", "motion": "stretches Zr–I"}, {"frequency_cm-1": 192, "symmetry": "Eu (⊥ c)", "relative_intensity": 14, "raman_active": false, "kinetic_energy": "Zr 86%", "motion": "stretches Zr–I"}, {"frequency_cm-1": 200, "symmetry": "Ag", "relative_intensity": null, "raman_active": true, "kinetic_energy": "Zr 80%, I 20%", "motion": "stretches Zr–I"}, {"frequency_cm-1": 202, "symmetry": "Eg", "relative_intensity": null, "raman_active": true, "kinetic_energy": "Zr 82%, I 18%", "motion": "stretches Zr–I"}, {"frequency_cm-1": 222, "symmetry": "Ag", "relative_intensity": null, "raman_active": true, "kinetic_energy": "Zr 97%"}, {"frequency_cm-1": 371, "symmetry": "Eu (⊥ c)", "relative_intensity": 100, "raman_active": false, "kinetic_energy": "Cr 87%"}, {"frequency_cm-1": 375, "symmetry": "Au (∥ c)", "relative_intensity": 37, "raman_active": false, "kinetic_energy": "Cr 87%"}]}, "ground_state": {"method": "r²SCAN+rVV10", "program": "dft", "energy_above_hull_meV_per_atom": 1, "magnetic_order": "none"}, "notes_on_the_results": {"notes": ["The Born charges, as means over directions and each element's atoms, are −5.56 for Cr, 3.17 for Zr and −1.12 for I. A line's dipole needn't follow from the mean Born charges, since their principal values run from −2.67 to −0.27 for I.", "The remaining notes are on the crystal's structure and ground state.", "At its size, the gap in r²SCAN+rVV10 is typically 20 to 40% too narrow, by our tests, and can be under half the real one."]}, "run_times": {"this_property": ["r²SCAN+rVV10 finite-difference Γ-point phonons with their ground state (19 atoms, 54 k-points): 17 min on 16 vCPUs (Intel Xeon).", "r²SCAN DFPT permittivity and Born charges with their ground state (19 atoms, 54 k-points, further k-points of its own for the field's response): 89 s on 16 vCPUs (Intel Xeon).", "Together these used 4.9 vCPU-hours."]}}